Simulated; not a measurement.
{"formula": "K2PdAs2", "space_group": "Cmcm", "property": "lattice thermal conductivity", "of": {"temperature_K": 600}, "method": {"name": "the phonons' Boltzmann equation with three-phonon, four-phonon and isotope scattering, and wave-like tunnelling between branches, on forces from r²SCAN+rVV10", "program": "The DFT code, phono3py 4.13 and FourPhonon 1.3, with our own scripts for the force constants", "known_error": "In our tests near 300 K, some in PBEsol, crystals that were too anharmonic for this method or had imaginary modes came out at 0.3 to 4 times the measured value."}, "notes": ["The crystal is taken as perfectly ordered, and any mixing of its elements on one kind of site, as in a solid solution, would usually lower the conductivity, and greatly if their masses differ widely.", "An element's sites are numbered in the order in which the structure lists them.", "Wavevectors q are in the reciprocal axes of the conventional cell."], "caution": "Some of these results are doubtful; see the notes after them.", "values": {"conductivity_W_per_m_K": null}, "structure": {"cell": {"a": 6.437, "b": 14.308, "c": 5.954}, "sites": [["K", "4c", 0, 0.2046, 0.25], ["K", "4c", 0, 0.5821, 0.25], ["Pd", "4a", 0, 0, 0], ["As", "8g", 0.1871, 0.8869, 0.25]], "relaxed_in": "r²SCAN+rVV10", "starting_structure": "a calculated one from the Materials Project"}, "ground_state": {"method": "r²SCAN+rVV10", "program": "dft", "energy_above_hull_meV_per_atom": 0, "magnetic_order": "none"}, "notes_on_the_results": {"notes": ["The conductivity isn't settled, since in displacements as large as thermal motion's at 600 K the cubic forces are 32.2% of the harmonic ones, and we trust force constants of the lattice at rest only up to 30%. The fitted force constants give no imaginary phonon.", "Its phonons' widths are on average 10.4% of their frequencies, where we trust this perturbation theory only up to 8%. Without four-phonon scattering, whose calculated rates are unsure once they are so high, the mean width would be 6.9%. The solution itself came to 0.50 W/(m K), as a mean over directions. That and the figures below may be far off, and count as no values. In our tests, crystals that were too anharmonic mostly came out at 0.4 to 0.9 times their measured conductivities, but CuI at 4 times. The force constants were fitted to the forces in 128 randomly displaced supercells, with Born charges found by perturbation theory with r²SCAN.", "By direction, the solution came to 0.43 W/(m K) along a, 0.46 along b and 0.61 along c.", "The heat capacity is 1.50 MJ/(m³ K). In displacements as large as classical thermal motion's, the cubic forces are 32% of the harmonic ones. The strongest bonds set that figure, which says little of a loosely held atom. Over all the modes, most of which carry little heat, the phonons' widths are on average 10.4% of their frequencies, and would be 6.9% without four-phonon scattering. Four-phonon collisions make 19% of the scattering of those that carry the heat.", "Half of the heat is carried by phonons below 26 cm⁻¹, and nine tenths below 88, in a spectrum that reaches 291 and whose widest gap runs from 232 to 282. Half is carried by free paths of over 8.3 nm, in modes that hold 0.63% of the heat capacity. Half is carried by phonons that are faster than 1.8 km/s, and half by those that live longer than 4.1 ps. These medians follow whichever modes still carry the heat, so more scattering can raise them.", "By frequency, in steps of 20 cm⁻¹ from zero, the shares of the heat are 33, 41, 12, 2, 4 and 3%, with 4% above 120. By branch, counted from the lowest at each wavevector, the first 6 carry 26, 32, 26, 2, 1 and 2%, and the other 24 together 12%.", "These are the 8 modes with the largest shares of the heat on this mesh of 990 wavevectors, each with its number of equivalent wavevectors, its frequency, speed and lifetime, and their joint share: branch 2 at q = (0, 1/5, 0), ×2, 10 cm⁻¹, 2.1 km/s, 64 ps, 3.7%; branch 3 at q = (0, 1/5, 0), ×2, 14 cm⁻¹, 2.9 km/s, 26 ps, 2.9%; branch 3 at q = (0, 1/5, 1/11), ×4, 25 cm⁻¹, 3.4 km/s, 9.3 ps, 2.8%; branch 2 at q = (0, 0, 1/11), ×2, 11 cm⁻¹, 2.2 km/s, 39 ps, 2.8%; branch 3 at q = (1/9, 0, 0), ×2, 18 cm⁻¹, 2.9 km/s, 17 ps, 2.7%; branch 3 at q = (0, 0, 1/11), ×2, 19 cm⁻¹, 3.6 km/s, 11 ps, 2.1%; branch 3 at q = (1/9, 1/5, 0), ×4, 24 cm⁻¹, 3.0 km/s, 8.1 ps, 2.0%; branch 2 at q = (1/9, 1/5, 1/11), ×8, 20 cm⁻¹, 2.1 km/s, 9.5 ps, 2.0%. The modes nearest Γ also stand for the longer waves that the mesh misses, so their shares, and those of the lowest frequencies, depend on the mesh. The four-phonon rates are sampled at random, so the lifetime and share of a mode that is scattered mostly that way can be far off.", "It would be 20% higher without four-phonon scattering, the same with one isotope of each element, and the same by relaxation times, which treat every collision as resisting the flow. Tunnelling between modes gives 28% of it, or 0.14 W/(m K), which is left out of the shares of the heat above. Our own correction for the longest sound waves, which phono3py's mesh samples poorly, gives 10% of the conductivity. In grains of 100 nm, whose walls scatter every phonon, it is 0.44 W/(m K), or 88% as much. That includes 0.14 W/(m K) of tunnelling, which was calculated again with the walls' scattering added to the modes' widths. Of the heat in those grains, tunnelling aside, half is carried below 30 cm⁻¹ and nine tenths below 95, and the lowest three branches carry 80%. With tunnelling, the conductivity within such a grain is 0.39 W/(m K) along a, 0.38 along b and 0.54 along c. Tunnelling isn't calculated again for the mean values without four-phonon scattering and with one isotope of each element, but is held at 0.14 W/(m K).", "By the fitted force constants, the lowest optical mode at Γ is 47 cm⁻¹, with 99% of its kinetic energy on As; and the lowest mode of the waves that double the cell, at q = (1/2, 1/2, 0), is 33 cm⁻¹, moving the atoms mostly along c, with 50% of its kinetic energy on As, 38% on Pd and 12% on K (12% on K1). Under 40 cm⁻¹ the fit can be off by tens of cm⁻¹, and can hide a weak instability. A mode can be low because its atoms are heavy, so these shares needn't show which atom is held most loosely.", "At 600 K its phonons are strongly damped. Heat then also shifts their frequencies, which is left out, and can change the value by a third or more.", "A separate calculation of its harmonic spectrum, by frozen waves, found no imaginary mode at its own wavevectors.", "The remaining notes are on the crystal's structure and ground state.", "At its size, the gap in r²SCAN+rVV10 is typically 20 to 40% too narrow, by our tests, and can be under half the real one."]}, "run_times": {"this_property": ["Drawing of randomly displaced supercells: 2 s on 4 vCPUs (AMD EPYC).", "r²SCAN+rVV10 single point, 132 runs: from 8 s (30 atoms, 9 k-points) to 30 s (50 atoms, 12 k-points) on 16 vCPUs (AMD EPYC), summing to 32 min.", "r²SCAN DFPT permittivity and Born charges with their ground state (10 atoms, 96 k-points, 810-point k-mesh for the density and further k-points of its own for the field's response): 2.3 min on 16 vCPUs (AMD EPYC).", "phono3py and FourPhonon, phonon Boltzmann transport with three-phonon scattering and randomly sampled four-phonon processes, after a fit of force constants to given forces (10 atoms, 990 three-phonon q-points): 4.3 min on 16 vCPUs (AMD EPYC).", "Together these used 10 vCPU-hours."]}}